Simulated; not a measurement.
{"formula": "B4C", "space_group": "R-3m", "property": "elastic stiffness", "method": {"name": "r²SCAN, from the stresses under strains of about 1% with the atoms relaxed, at 0 K", "program": "dft", "known_error": "In our tests of r²SCAN on semiconductors and insulators without moments, the bulk modulus was typically 6% from the measured one (167 crystals), and the shear modulus 4%, mostly too high (57)."}, "notes": ["The constants are the independent ones, in Voigt's notation, with x along a and y in the plane of a and b.", "The first three moduli are a polycrystal's, as Hill's means of Reuss's and Voigt's bounds, and they give the sound speeds and the Debye temperature. The hydrostatic bulk modulus is a single crystal's, in the limit of zero pressure. The minimum conductivity is Cahill's estimate of what vibrations alone would carry in the same solid fully disordered, at high temperature, and isn't the crystal's.", "An elastically stable crystal can still have unstable vibrations.", "The remaining notes are on the crystal's structure and ground state.", "A real form can lie above another if it is made at high pressure or temperature. DFT can also misrank two forms, as r²SCAN puts rutile above anatase, and hcp Co above bcc.", "The gap in r²SCAN is typically 20 to 30% too narrow, by our tests."], "structure": {"cell": {"a": 5.632, "c": 12.076}, "sites": [["B", "18h", 0.1079, 0.8921, 0.3861], ["B", "18h", 0.166, 0.834, 0.1404], ["C", "3a", 0, 0, 0], ["C", "6c", 0, 0, 0.1098]], "relaxed_in": "r²SCAN", "starting_structure": "a calculated one from the Alexandria database"}, "values": {"bulk_modulus_GPa": 234, "shear_modulus_GPa": 189, "young_modulus_GPa": 446, "poisson_ratio": 0.18, "elastically_stable": true, "elastic_constants_GPa": {"C11": 523, "C12": 113, "C13": 72.0, "C33": 547, "C44": 155, "C14": 17.3}, "density_g_per_cm3": 2.49, "hydrostatic_bulk_modulus_GPa": 234, "bulk_modulus_bounds_GPa": [234, 234], "shear_modulus_bounds_GPa": [185, 192], "universal_anisotropy_index": 0.19, "bulk_over_shear_modulus": 1.24, "young_moduli_along_x_y_z_GPa": [490, 490, 531], "linear_compressibilities_along_x_y_z_per_TPa": [1.41, 1.41, 1.46], "longitudinal_sound_speed_km_per_s": 14.0, "transverse_sound_speed_km_per_s": 8.71, "mean_sound_speed_km_per_s": 9.59, "debye_temperature_K": 1468, "minimum_lattice_thermal_conductivity_W_per_m_K": 4.6}, "measured": ["Measured: Debye temperature 1300 K (rhombohedral).", "Measured: Poisson's ratio 0.2 (ceramic, 296 K, hot pressed, porosity <5%).", "Measured: Poisson's ratio 0.207 (B4C type).", "Measured: Poisson's ratio 0.162 (ceramic).", "Measured: Young's modulus 448 GPa (293 K).", "Measured: Young's modulus 441 GPa (298 K).", "Measured: Young's modulus 450 GPa (rhombohedral, 293 K).", "Measured: bulk modulus 243 GPa (rhombohedral boron carbide, single crystal, single-crystal synchrotron XRD in diamond anvil cell to 74 GPa).", "Measured: bulk modulus 241 GPa (polycrystal, 295 K, ultrasonic pulse-echo overlap).", "Measured: bulk modulus 235 GPa (ambient, ultrasonic).", "Measured: density 2.52 g/cm³ (pore-free).", "Measured: density 2.51 g/cm³ (ceramic, sintered).", "Measured: density 2.52 g/cm³ (rhombohedral).", "Measured: longitudinal speed of sound 13.78 km/s (ceramic, hot pressed, 0.8% voids).", "Measured: longitudinal speed of sound 14080 m/s (ceramic, hot-pressed armor-grade).", "Measured: longitudinal speed of sound 13.9 km/s (ceramic, hot-pressed, 99.5% dense).", "Measured: shear modulus 197.3 GPa (ceramic, 298 K, ultrasonic).", "Measured: shear modulus 191 GPa (typical polycrystalline ceramic, density 2.52 g/cm3).", "Measured: shear modulus 190 GPa (300 K).", "Measured: transverse speed of sound 8.897 km/s (ceramic, ultrasonic).", "Measured: transverse speed of sound 8540 m/s, or 8.54 km/s (300 K).", "Measured: transverse speed of sound 8.77 km/s (ceramic, 298 K, hot-pressed, 97% purity, about 99% dense, unstressed, ultrasonic pulse-echo)."], "ground_state": {"method": "r²SCAN", "program": "dft", "energy_above_hull_meV_per_atom": 78, "magnetic_order": "none"}, "notes_on_the_results": {"notes": ["The remaining notes are on the crystal's structure and ground state.", "The crystal lies 78 meV per atom above another structure of this formula, one from the Materials Project in space group Cm."]}, "run_times": {"this_property": ["r²SCAN relaxation in a fixed cell for the elastic constants, 4 runs (15 atoms, 175 k-points, 4 steps): 5 to 8 s each on 16 vCPUs (AMD EPYC), summing to 24 s.", "r²SCAN relaxation in a fixed cell for the elastic constants (15 atoms, 175 k-points, 1 step): 5 s on 4 vCPUs (AMD EPYC).", "Together these used 6.7 vCPU-minutes."]}}